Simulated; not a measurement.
{"formula": "Cd4BeS5", "space_group": "I-4", "property": "point defect", "of": {"defect": "V on Cd's site"}, "method": {"name": "HSE06 supercell at one k-point, with the atoms held where r²SCAN left them after a search in PBEsol, and corrected for its size", "program": "VASP 6.6.1, with our DFT code for the band gap and the permittivities, and pydefect 0.10.1 for the correction", "known_error": "Twelve levels of V to Ni in five semiconductors, none an oxide or halide, lay 0.2 eV too near the valence band on average and up to 0.75."}, "notes": ["VASP then ran HSE06 on four of the defect's structures and on the perfect cell, with the atoms held. Those are the states that were stable in r²SCAN or might become so, with any other spin that lay lowest in PBEsol but that neither of the two could hold, and the hybrid hasn't tested any other charge. The valence-band top is the perfect cell's highest level, moved by r²SCAN's step from its k-point to the true top, and the gap of 2.6 eV is HSE06's by our DFT code.", "Where V has a partly filled d or f shell, its levels are less sure, since its structures and spins come from semilocal functionals, and a hybrid too can misplace such a shell.", "Only the nearest neighbours are listed, so longer bonds may be left out.", "The remaining notes are on the crystal's structure and ground state.", "The gap in r²SCAN is typically 20 to 30% too narrow, by our tests."], "caution": "Some of these results are doubtful; see the notes after them.", "values": {"host_band_gap_eV": 2.6, "stable_charges": [1, 0], "transition_levels": [{"charges": "+1/0", "above_valence_band_eV": 1.68, "below_conduction_band_eV": 0.91}]}, "structure": {"cell": {"a": 8.922, "c": 5.691}, "sites": [["Cd", "8g", 0.1045, 0.2902, 0.4999], ["Be", "2a", 0, 0, 0], ["S", "2c", 0, 0.5, 0.25], ["S", "8g", 0.0837, 0.8217, 0.786]], "relaxed_in": "r²SCAN", "starting_structure": "a calculated one, made by putting other elements into a structure from the Materials Project or the Crystallography Open Database and relaxing it with the learned potential PET-OMat"}, "ground_state": {"method": "r²SCAN", "program": "our DFT code", "energy_above_hull_meV_per_atom": 25, "magnetic_order": "none"}, "notes_on_the_results": {"notes": ["Charges from +3 to −1 were calculated, in a supercell of 50 atoms whose images lie 10.6 Å apart. There, at one mean-value k-point, away from Γ, VASP relaxed 26 defect structures with PBEsol, and then, with r²SCAN, the best at each charge that the defect held. A relaxation stops, often at its first step in the second functional, once it is predicted to gain under 4 meV more in the first or 8 meV in the second, and that gain is counted. One that runs out of steps may have up to 50 meV left. The size correction (after Kumagai and Oba) uses a static permittivity of 9.1.", "As the Fermi level rises through the gap, the defect's charge goes from +1 to 0. (+1/0) lies 1.68 eV above the valence-band top and 0.91 eV below the conduction-band bottom. No negative state was found to be stable in the gap.", "Counting from the valence-band top, the study from r²SCAN's energies, in the same gap, has (+2/+1) at 0.22 eV; (+1/0) at 1.89 eV.", "At a charge of +1, with two unpaired electrons and 92% of the atoms' spin on one V, it has 4 S at 2.33 to 2.38 Å, where Cd had 4 S at 2.54 Å. At a charge of 0, with three unpaired electrons and 95% of the atoms' spin on one V, it has 4 S at 2.44 to 2.48 Å, where Cd had 4 S at 2.54 Å.", "HSE06 often makes so wide a gap too narrow, by a few tenths of an eV or, in the widest, by over 2 eV, so levels may lie further from one edge or both than is given, and one just inside the true gap may be missed."]}, "run_times": {"this_property": ["Our DFT code, r²SCAN single point (10 atoms, 45 k-points): 7 s on 4 vCPUs (Intel Xeon 6975P-C).", "Our DFT code, HSE06 single point (10 atoms, 45 k-points): 35 s on 16 vCPUs (AMD EPYC).", "Our DFT code, r²SCAN single point with band energies (10 atoms, 5×5×5 k-mesh, bands at 4 k-points): 13 s on 4 vCPUs (AMD EPYC).", "Our DFT code, r²SCAN DFPT Γ-point phonons, permittivity and Born charges with their ground state (10 atoms, 81 k-points, further k-points of its own for the field's response): 49 s on 16 vCPUs (AMD EPYC).", "pydefect, finite-size charge corrections, 29 runs: 2 to 3 s each on 4 vCPUs, summing to 80 s.", "Its runs, timed or not, include those on the perfect crystal, and the semilocal search for the defect's structures."]}}